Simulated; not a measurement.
{"material": "amorphous SiO₂/largely crystalline HfO₂ with an oxide layer of 75% B and 25% Ag", "family": "dipole layers between amorphous silica and largely crystalline hafnia", "design": {"dopant": "Ag", "codopant": "B", "share": 75}, "added_cations_1e14_per_cm2": {"Ag": 1.81, "B": 5.44}, "method": "Learned potentials made this structure. NEP89 quenched the two films, and PET-MAD relaxed them, and then, with every mass set to 25 u, melted the middle of the stack at 5000 K, held it at 3200 K for 4.5 ps, cooled it to 1400 K in 9 ps and then to 100 K, and relaxed it. r²SCAN at 500 eV (PAW, Γ point, dipole correction) then relaxed it for up to 12 steps, towards 0.12 eV/Å. Atoms tagged 0 stayed where the potentials put them, and those tagged 2 moved as one body. The undoped stacks' and crystalline oxides' values were calculated beforehand in the DFT code, with the same PAW files. A threshold shift is the vacuum step of a blank, which is the same stack with a layer of HfO₂, less this stack's.", "check_against_measurements": "This method missed its check: for six elements, differences between mean shifts were 0.32 V off, where 0.25 was allowed and predicting no change gives 0.44. That supports a large change's direction, and not its size. The other quantities are unchecked. No measured shift was compared for Ag. No measured shift was compared for B.", "limits": "There is no silicon channel, gate metal or fixed charge, and the layer was put at the interface by hand. The potentials have no explicit long-range electrostatics. PET-MAD's energies favour large dipoles more than r²SCAN's do, so it probably exaggerates differences between layers. The slab's free faces can set its gap. The melt's height is fixed by an assumed volume for each oxide, which the added thickness mostly repeats.", "note": "This is one small glass. Its step scatters from glass to glass by 0.6 to 1.2 V, depending on the layer, so only the mean of many is a prediction. A state's shares are as the DFT code divides it among the atoms, and another division would give other shares.", "zero_of_the_shifts": "The blank only adds HfO₂ to HfO₂, which should shift nothing, yet its vacuum step lies 0.26 ± 0.05 V from that of the stack with no layer, for an unknown cause. So the zero of these shifts is unsure by about that much, and those from the blank were mostly more negative than the measured ones.", "threshold_shift_of_all_cells_V": {"mean": -0.613, "standard_error": 0.095, "cells": 127, "mean_from_the_stack_with_no_layer": -0.352}, "r2SCAN": {"vacuum_step_hafnia_less_silica_eV": -1.97, "slab_gap_eV": 3.611, "highest_filled_state_shares": {"O": 0.33, "Si": 0.01, "Hf": 0.02, "B": 0.01, "Ag": 0.64}, "lowest_empty_state_shares": {"O": 0.42, "Si": 0.0, "Hf": 0.58, "B": 0.0, "Ag": 0.0}, "threshold_shift_V": 0.194, "largest_force_left_eV_per_angstrom": 0.097, "dopants": {"Ag": {"effective_coordination_number": 3.53, "oxygen_bond_angstrom": 2.357, "share_of_its_oxygens_on_Si": 0.57, "share_of_its_oxygens_on_Hf": 0.86}, "B": {"effective_coordination_number": 2.98, "oxygen_bond_angstrom": 1.376, "share_of_its_oxygens_on_Si": 0.19, "share_of_its_oxygens_on_Hf": 0.69}}, "Si_O_Si_bridges": 44, "oxygens_on_one_Si": 8, "O_O_bonds": 0}, "structure_from_the_learned_potentials": {"cell_angstrom": [10.5, 10.5, 29.0], "elements": "O O Si O Si Si Si O O O O Si O O O O O O O Si O Si O Si O Si Si O O Si O Si O O O O O Si O O Si O Si Si O O Si O O O O Si Si O O O Si O Si O O O O O O O O Si O Si Si O O O O O Hf O O Hf Hf Hf O O Hf O O O O O Hf O O Hf Hf Hf Hf O O O O O Hf O Hf O O O Hf O O O O O O O Hf Hf Hf Hf Hf O Hf Hf O O O O O O Hf O O Hf O O O Hf O O Hf O O O B O O O O B B Ag B B O O Ag O B O O O", "tags": "101011100100100101101010100100100100001110111010000001001110011101100010112121111111211222211212121111211221211222221111112121111111211112211111111111111111111111", "positions_angstrom": [[3.777, 1.306, 9.995], [4.858, 1.587, 7.671], [5.048, 6.91, 9.576], [4.294, 5.002, 6.75], [0.315, 2.105, 11.463], [3.175, 1.13, 11.484], [3.588, 5.94, 12.235], [9.667, 4.363, 6.154], [8.791, 8.791, 8.297], [3.49, 2.34, 12.472], [9.619, 6.216, 7.817], [8.195, 3.984, 6.775], [4.442, 6.077, 10.846], [8.882, 0.385, 5.203], [7.023, 5.058, 6.419], [10.342, 2.78, 10.037], [2.601, 3.229, 5.938], [3.836, 10.246, 12.039], [9.403, 5.211, 10.233], [2.325, 1.642, 6.039], [2.178, 5.255, 11.859], [7.65, 1.052, 6.048], [5.23, 1.571, 17.315], [9.894, 7.629, 8.554], [5.342, 0.739, 13.964], [5.708, 5.776, 7.006], [1.197, 8.036, 6.278], [10.269, 5.984, 12.539], [0.794, 8.129, 7.875], [0.125, 5.529, 6.724], [6.049, 8.034, 10.236], [8.999, 10.402, 8.303], [2.305, 1.253, 7.642], [8.302, 2.911, 13.588], [0.942, 1.291, 5.296], [7.701, 0.554, 7.6], [5.988, 5.991, 8.594], [3.509, 1.893, 8.549], [8.198, 9.312, 11.454], [7.887, 6.877, 11.802], [7.365, 2.714, 12.249], [0.524, 9.231, 5.425], [6.987, 8.259, 11.547], [4.876, 9.885, 13.239], [0.485, 3.347, 12.486], [8.339, 3.732, 8.372], [0.944, 4.86, 12.843], [3.242, 3.494, 8.558], [4.696, 9.592, 7.115], [5.389, 7.23, 6.345], [7.774, 2.646, 5.996], [4.857, 0.524, 6.413], [4.173, 8.086, 7.022], [7.939, 3.338, 10.91], [3.883, 7.493, 8.516], [3.593, 0.827, 5.43], [9.033, 3.724, 9.821], [1.424, 4.868, 14.398], [9.408, 6.445, 11.238], [1.544, 5.079, 7.384], [6.196, 0.616, 5.515], [9.706, 1.087, 12.092], [6.025, 3.51, 12.582], [10.015, 7.554, 10.197], [0.556, 6.672, 5.657], [8.98, 0.522, 9.765], [2.75, 7.288, 15.066], [10.387, 0.167, 5.783], [2.803, 8.039, 6.162], [2.924, 4.26, 7.153], [8.501, 0.37, 11.294], [10.269, 0.291, 7.393], [7.439, 9.663, 19.404], [8.454, 0.929, 21.015], [5.996, 4.496, 21.974], [8.632, 2.944, 15.986], [1.721, 6.242, 22.95], [4.905, 6.274, 20.565], [2.974, 1.179, 19.076], [1.741, 6.149, 19.097], [6.564, 6.423, 17.286], [4.791, 2.663, 13.902], [4.182, 5.163, 13.569], [8.384, 7.99, 21.062], [9.406, 0.994, 22.728], [6.462, 4.526, 17.735], [1.952, 3.061, 17.336], [5.994, 0.996, 21.981], [8.192, 2.744, 23.075], [3.051, 7.994, 22.912], [6.884, 6.248, 21.355], [3.35, 7.478, 12.748], [2.44, 0.859, 15.07], [1.721, 9.74, 22.954], [3.92, 8.019, 21.028], [6.885, 2.745, 21.356], [3.24, 1.586, 16.821], [8.19, 6.238, 23.071], [7.289, 6.548, 19.314], [10.037, 9.587, 18.847], [9.029, 3.026, 18.659], [2.895, 4.482, 19.413], [9.408, 4.494, 22.715], [3.686, 9.966, 17.362], [7.013, 2.705, 17.376], [3.047, 0.992, 22.901], [10.47, 2.736, 22.012], [2.929, 7.926, 19.072], [6.885, 9.746, 21.359], [8.546, 4.262, 20.743], [2.439, 6.391, 21.084], [8.19, 9.74, 23.081], [10.469, 6.241, 22.015], [10.468, 9.74, 22.024], [5.994, 7.996, 21.982], [0.681, 4.489, 23.788], [3.996, 4.517, 21.103], [3.946, 1.036, 21.053], [5.822, 10.259, 18.147], [1.59, 2.825, 19.254], [3.126, 5.186, 15.502], [0.409, 1.211, 19.436], [9.406, 7.994, 22.724], [8.866, 7.947, 19.084], [3.049, 4.496, 22.9], [4.782, 6.299, 16.293], [5.557, 8.304, 17.621], [2.492, 9.757, 21.002], [6.931, 1.972, 19.399], [4.887, 2.781, 20.642], [3.545, 7.931, 16.999], [4.991, 9.839, 20.202], [0.681, 0.994, 23.797], [8.861, 0.852, 19.022], [8.232, 7.878, 17.17], [0.741, 9.588, 15.168], [3.811, 3.265, 15.567], [1.72, 2.741, 22.948], [0.68, 7.988, 23.796], [10.435, 6.853, 19.071], [1.566, 10.006, 18.744], [2.47, 2.666, 21.137], [7.641, 0.599, 17.38], [7.93, 6.296, 15.609], [8.807, 7.253, 16.067], [1.36, 8.459, 17.145], [7.17, 1.141, 11.83], [1.268, 0.526, 17.006], [1.575, 1.135, 11.255], [9.414, 3.908, 19.628], [0.542, 8.526, 16.028], [0.23, 3.456, 15.912], [7.843, 2.929, 14.884], [3.364, 7.921, 14.035], [0.222, 4.343, 19.635], [2.41, 6.01, 17.225], [6.746, 5.604, 13.736], [6.033, 8.808, 12.744], [1.463, 0.15, 15.67], [10.075, 7.585, 15.687], [6.504, 2.924, 15.22], [4.092, 9.016, 14.405]]}, "structure_after_r2SCAN": {"cell_angstrom": [10.5, 10.5, 29.0], "elements": "O O Si O Si Si Si O O O O Si O O O O O O O Si O Si O Si O Si Si O O Si O Si O O O O O Si O O Si O Si Si O O Si O O O O Si Si O O O Si O Si O O O O O O O O Si O Si Si O O O O O Hf O O Hf Hf Hf O O Hf O O O O O Hf O O Hf Hf Hf Hf O O O O O Hf O Hf O O O Hf O O O O O O O Hf Hf Hf Hf Hf O Hf Hf O O O O O O Hf O O Hf O O O Hf O O Hf O O O B O O O O B B Ag B B O O Ag O B O O O", "tags": "101011100100100101101010100100100100001110111010000001001110011101100010112121111111211222211212121111211221211222221111112121111111211112211111111111111111111111", "positions_angstrom": [[3.711, 1.267, 9.984], [4.858, 1.587, 7.671], [5.009, 6.877, 9.571], [4.294, 5.002, 6.75], [0.192, 2.057, 11.431], [2.999, 1.061, 11.414], [3.445, 5.889, 12.146], [9.667, 4.363, 6.154], [8.791, 8.791, 8.297], [3.232, 2.301, 12.384], [9.619, 6.216, 7.817], [8.195, 3.984, 6.775], [4.359, 6.003, 10.794], [8.882, 0.385, 5.203], [7.023, 5.058, 6.419], [10.247, 2.765, 10.02], [2.601, 3.229, 5.938], [3.65, 10.184, 11.986], [9.282, 5.211, 10.256], [2.325, 1.642, 6.039], [2.018, 5.236, 11.769], [7.65, 1.052, 6.048], [4.831, 1.592, 17.146], [9.894, 7.629, 8.554], [5.094, 0.76, 13.892], [5.708, 5.776, 7.006], [1.197, 8.036, 6.278], [10.136, 5.982, 12.524], [0.794, 8.129, 7.875], [0.125, 5.529, 6.724], [5.947, 8.024, 10.263], [8.999, 10.402, 8.303], [2.305, 1.253, 7.642], [8.049, 2.909, 13.509], [0.942, 1.291, 5.296], [7.701, 0.554, 7.6], [5.988, 5.991, 8.594], [3.509, 1.893, 8.549], [8.105, 9.296, 11.485], [7.771, 6.883, 11.798], [7.159, 2.678, 12.143], [0.524, 9.231, 5.425], [6.874, 8.268, 11.572], [4.687, 9.871, 13.198], [0.357, 3.31, 12.441], [8.339, 3.732, 8.372], [0.785, 4.837, 12.753], [3.242, 3.494, 8.558], [4.696, 9.592, 7.115], [5.389, 7.23, 6.345], [7.774, 2.646, 5.996], [4.857, 0.524, 6.413], [4.173, 8.086, 7.022], [7.816, 3.306, 10.852], [3.883, 7.493, 8.516], [3.593, 0.827, 5.43], [8.956, 3.723, 9.831], [1.202, 4.843, 14.316], [9.29, 6.465, 11.229], [1.544, 5.079, 7.384], [6.196, 0.616, 5.515], [9.574, 1.082, 12.112], [5.789, 3.447, 12.4], [9.961, 7.543, 10.199], [0.556, 6.672, 5.657], [8.956, 0.481, 9.781], [2.432, 7.288, 14.893], [10.387, 0.167, 5.783], [2.803, 8.039, 6.162], [2.924, 4.26, 7.153], [8.402, 0.348, 11.285], [10.269, 0.291, 7.393], [7.005, 9.716, 19.237], [7.999, 0.98, 20.837], [5.526, 4.554, 21.792], [8.3, 3.005, 15.906], [1.252, 6.3, 22.769], [4.442, 6.334, 20.381], [2.545, 1.242, 18.89], [1.296, 6.215, 18.918], [6.179, 6.468, 17.115], [4.537, 2.703, 13.768], [3.983, 5.095, 13.496], [7.921, 8.045, 20.882], [8.937, 1.051, 22.546], [6.068, 4.573, 17.556], [1.616, 3.139, 17.147], [5.525, 1.053, 21.799], [7.723, 2.801, 22.893], [2.581, 8.052, 22.73], [6.414, 6.306, 21.174], [3.243, 7.435, 12.639], [2.059, 0.864, 14.881], [1.252, 9.797, 22.772], [3.453, 8.079, 20.851], [6.415, 2.802, 21.174], [2.853, 1.614, 16.635], [7.721, 6.296, 22.889], [6.844, 6.604, 19.142], [9.619, 9.623, 18.672], [8.582, 3.047, 18.522], [2.441, 4.546, 19.245], [8.939, 4.552, 22.534], [3.251, 10.004, 17.21], [6.61, 2.745, 17.231], [2.577, 1.049, 22.72], [10.0, 2.793, 21.83], [2.469, 7.995, 18.903], [6.415, 9.803, 21.177], [8.09, 4.316, 20.564], [1.974, 6.454, 20.908], [7.72, 9.797, 22.9], [9.999, 6.299, 21.833], [9.999, 9.797, 21.842], [5.524, 8.053, 21.801], [0.212, 4.546, 23.606], [3.529, 4.577, 20.928], [3.48, 1.099, 20.874], [5.41, 10.296, 17.976], [1.169, 2.878, 19.051], [2.832, 5.156, 15.447], [-0.01, 1.258, 19.241], [8.937, 8.052, 22.542], [8.436, 8.004, 18.906], [2.579, 4.553, 22.718], [4.417, 6.336, 16.156], [5.15, 8.35, 17.457], [2.034, 9.816, 20.828], [6.469, 2.007, 19.241], [4.419, 2.841, 20.464], [3.152, 7.977, 16.82], [4.542, 9.894, 20.022], [0.212, 1.052, 23.616], [8.453, 0.885, 18.858], [7.835, 7.939, 16.985], [0.316, 9.64, 14.969], [3.512, 3.246, 15.428], [1.251, 2.798, 22.767], [0.21, 8.046, 23.614], [9.97, 6.876, 18.874], [1.15, 10.05, 18.529], [2.003, 2.72, 20.957], [7.246, 0.651, 17.222], [7.55, 6.311, 15.457], [8.414, 7.29, 15.893], [0.949, 8.501, 16.933], [7.031, 1.099, 11.742], [0.843, 0.588, 16.806], [1.406, 1.042, 11.15], [8.965, 3.951, 19.469], [0.131, 8.57, 15.817], [-0.129, 3.497, 15.717], [7.552, 2.958, 14.783], [3.146, 7.892, 13.916], [-0.227, 4.379, 19.462], [2.038, 6.067, 17.081], [6.474, 5.543, 13.572], [5.899, 8.832, 12.75], [1.055, 0.19, 15.473], [9.666, 7.625, 15.487], [6.203, 2.97, 15.077], [3.87, 8.984, 14.335]]}, "run_times": ["melt and quench of 2 cells with the learned potential PET-MAD, 64 runs (162 atoms): 2,825 to 5,617 s each on 4 vCPUs (AMD EPYC, Intel Xeon).", "r²SCAN relaxation, 127 runs (162 atoms): 125 to 1,172 s each on 16 vCPUs (AMD EPYC, Intel Xeon).", "HSE06 single point, 4 runs (162 atoms): 470 to 717 s each on 16 vCPUs (AMD EPYC, Intel Xeon)."]}